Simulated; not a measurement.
{"formula": "Ba2CuAsO", "space_group": "P2_1/m", "property": "effective masses", "method": {"name": "r²SCAN+rVV10 without spin–orbit coupling or phonons, as the bare bands' conductivity masses, averaged over each edge's carriers at 300 K", "program": "The DFT code and BoltzTraP2 26.3.1"}, "notes": ["A carrier's mass is the harmonic mean over directions.", "The distance to the next band is the least at one k-point, among the states within 0.1 eV of the edge.", "The remaining notes are on the crystal's structure and ground state.", "r²SCAN binds monovalent Cu in oxides too weakly against divalent Cu and the metal, by about 0.1 eV for each Cu atom in our test against measurement. So it makes Cu₂O unstable against CuO and Cu, though the real one is stable.", "r²SCAN+rVV10 puts Cu's and Ag's filled d levels too high, so such a compound's gap is typically 0.6 to 1.1 eV too narrow, and can close."], "caution": "Some of these results are doubtful; see the notes after them.", "values": {"electron_mass_mₑ": 0.62, "electron_masses_by_direction_mₑ": {"along b": 0.35, "at 2° from [101]": 0.72, "at 12° from [10−1]": 1.7}, "electron_density_of_states_mass_mₑ": 1.9, "effective_density_of_conduction_states_at_300_K_per_cm3": 6.7e+19, "conduction_bottom_at": "Γ", "distance_to_the_next_conduction_band_eV": 0.0, "hole_mass_mₑ": 0.48, "hole_masses_by_direction_mₑ": {"along b": 0.18, "at 6° from c": 3.0, "at 6° from the normal to the bc plane": 4.8}, "hole_density_of_states_mass_mₑ": 1.3, "effective_density_of_valence_states_at_300_K_per_cm3": 3.6e+19, "valence_top_at": "Γ", "distance_to_the_next_valence_band_eV": 0.11}, "structure": {"cell": {"a": 6.924, "b": 4.188, "c": 8.777, "beta": 108.09}, "sites": [["Ba", "2e", 0.2025, 0.25, 0.3844], ["Ba", "2e", 0.2222, 0.25, 0.9682], ["Cu", "2e", 0.5271, 0.25, 0.7507], ["As", "2e", 0.6591, 0.25, 0.2978], ["O", "2e", 0.8324, 0.25, 0.8355]], "relaxed_in": "r²SCAN+rVV10", "starting_structure": "a calculated one from the Alexandria database"}, "ground_state": {"method": "r²SCAN+rVV10", "program": "dft", "energy_above_hull_meV_per_atom": 62, "magnetic_order": "none"}, "notes_on_the_results": {"notes": ["The gap of these bands, 0.67 eV, is well under HSE06's with spin–orbit coupling, 1.21, so a light band's mass is probably too light."], "on_the_method": {"known_error": "These bands' gap is far from HSE06's, which our tests don't cover, and a light band's mass can then be off by a factor of two or more."}}, "run_times": {"this_property": ["r²SCAN+rVV10 single point with band energies, 6 runs (10 atoms, 96 k-points): from 8 s (bands at 63 k-points) to 17 s (bands at 320 k-points) on 16 vCPUs (AMD EPYC), summing to 80 s.", "r²SCAN+rVV10 single point with band energies (10 atoms, 96 k-points, bands at 1 k-point): 10 s on 4 vCPUs (AMD EPYC).", "BoltzTraP2, band interpolation and Boltzmann transport (10 atoms, 4 bands, 723 irreducible k-points): 22 s on 4 vCPUs (AMD EPYC).", "Together these used 23 vCPU-minutes."]}}